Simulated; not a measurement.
{"formula": "KTlSnF6", "space_group": "P-31c", "property": "Mössbauer parameters", "of": {"nucleus": "119Sn"}, "method": {"name": "r²SCAN", "program": "dft", "known_error": "In our tests its isomer shifts missed 27 measured ones by 0.12 mm/s on average, and its splittings were typically a quarter off, and too large for tin(II)."}, "notes": ["The parameters are for atoms at rest. Velocities are for the γ ray of 23.87 keV. The splitting has the sign of eQVzz, for the excited level's tabulated quadrupole moment Q of −132 mb (Stone, IAEA, INDC(NDS)-0833, 2021).", "The isomer shift is against CaSnO₃ or SnO₂, from the density at the nucleus by a straight line that is fitted to the measured shifts of 27 sites. How well it ranks similar crystals hasn't been tested.", "Spin–orbit coupling is left out, which can move the gradients at and beside Tl and Sn. In our tests it moved some heavy elements' by next to nothing, and Bi's in Bi₂Se₃ by over half.", "The remaining notes are on the crystal's structure and ground state.", "Without spin–orbit coupling, the gap in r²SCAN of a halide of Tl or Pb is typically about 10% too narrow.", "With spin–orbit coupling a gap in r²SCAN is usually too narrow, so it needn't be nearer the real one than the gap without."], "structure": {"cell": {"a": 6.466, "c": 9.577}, "sites": [["K", "2c", "1/3", "2/3", 0.25], ["Tl", "2b", 0, 0, 0], ["Sn", "2d", "2/3", "1/3", 0.25], ["F", "12i", 0.0779, 0.414, 0.635]], "relaxed_in": "r²SCAN", "starting_structure": "a calculated one from the Alexandria database"}, "values": {"sites": {"Sn": {"isomer_shift_mm_per_s": -0.24, "quadrupole_splitting_mm_per_s": -0.23, "Vzz_1e21_V_per_m2": 2.74, "asymmetry": 0, "Vzz_axis": "along c"}}}, "ground_state": {"method": "r²SCAN", "program": "dft", "energy_above_hull_meV_per_atom": 31, "magnetic_order": "none"}, "notes_on_the_results": {"notes": ["By Löwdin's projections, Sn's valence shell holds 0.72 s and 1.23 p electrons, of which the p orbital along the axis of Vzz holds 0.40 electrons, and the two across it 0.42 each on average. These counts move charge from anions to cations, so they compare only between sites with like neighbours, and to about 0.03 electron. In our tests an imbalance of under 0.2 electron followed the gradient poorly. In a few test crystals an s electron was worth about +3.6 mm/s of shift, and a p electron −0.4."]}, "run_times": {"this_property": ["r²SCAN single point with electric field gradients (18 atoms, 144 k-points): 37 s on 4 vCPUs (Intel Xeon).", "r²SCAN single point (18 atoms, 144 k-points): 43 s on 4 vCPUs (Intel Xeon).", "Together these used 5.3 vCPU-minutes."]}}